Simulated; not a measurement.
{"defect": "a dangling bond on Ge, backed by three Si", "passivant": "OH", "place": "0.6 Å into the Si₀.₇₅Ge₀.₂₅ from interface 2, relaxed Si₀.₇₅Ge₀.₂₅(001) under SiO₂", "stack": "SiO₂ on relaxed Si₀.₇₅Ge₀.₂₅(001)", "series": ["one dangling bond's passivants (at H109, a dangling bond on Ge, backed by three Si) in a stack of SiO₂ on relaxed Si₀.₇₅Ge₀.₂₅(001), by the passivant", "OH on the dangling bonds in a stack of SiO₂ on relaxed Si₀.₇₅Ge₀.₂₅(001)", "OH, at the dangling bond that H109 leaves in a stack of SiO₂ on relaxed Si₀.₇₅Ge₀.₂₅(001), and in stacks of the same bonding, by the channel's share of Ge"], "model": "The clean cell has 212 atoms and is 11.0 × 11.0 Å in the plane. It repeats 18 Å of Si₀.₇₅Ge₀.₂₅ and 12 Å of amorphous SiO₂, with no vacuum. In the plane the Si₀.₇₅Ge₀.₂₅ has r²SCAN's lattice constant (a = 5.495 Å). The alloy is ordered, but its atoms that bond to the film's anions are all Si, and those that bear H are Ge. Its band edges are those of a 16-atom cell of another order, which in r²SCAN lay within 0.06 eV (about 10% of the gap) of the mean of six random 64-atom ones. The film is one small, fully bonded network of about 2.3 g/cm³, which stands in for the glass. The channel's atoms with one, two and three bonds to O number 5, 2 and 1 at interface 1, and 4, 3 and 2 at interface 2. The cell has the bonds of a model of SiO₂ on relaxed Si₀.₅Ge₀.₅(001). That is one of 48 networks that were annealed by switching bonds under a model of springs, with four H atoms on chosen sorts of site. The learned potential PET-MAD relaxed the lowest, and r²SCAN chose among eight for a low energy, a clean gap, a small field in the channel and a usual density. The cell was aged until 47 anneals and pushes with PET-MAD proposed nothing that r²SCAN put 0.01 eV lower. r²SCAN then relaxed its atoms and its period. A real interface has many local structures, and this is only one. The alloy's order has two planes of pure Si and two of half Ge in turn, which a trend with depth will follow.", "method": "Plane-wave PAW DFT in our DFT code, with waves that fade out about a cutoff of 510 eV and end at 561, the one k-point (¼, ¼, ¼) and 0.01 eV of Gaussian smearing. The meta-GGA r²SCAN and the screened hybrid HSE06 each relaxed all the atoms, at a fixed lattice. The learned potential PET-MAD, which knows no charge, relaxed 10 starts of the bare defect and 50 with the passivant, and proposed their forms. Rough neutral single points, and then the relaxed states' orbitals, suggested which charges could be stable with the Fermi level between about -1.6 and 2.6 eV on HSE06's scale below. No charge past ±4 was tried, nor past ±2 in a cell that differs from the clean one only by an O atom or an added H. r²SCAN relaxed the likeliest forms, and any that were built by rule, with the charge +1, 0 or −1 when bare and 0, −1 or −2 with the passivant. In each charge that the passivated one held, it also relaxed any new form among the lowest two that another learned potential found from those forms and 32 or more distortions. For the passivated defect that search had two rounds, whose starts and forms are counted together, repeats included. The second had more and other distortions, and handed up to twice as many forms to r²SCAN. HSE06 relaxed the lowest of them, and further starts. Each charge's lowest state was then solved again with a free spin and a search for lower electronic states. A charge counts only if it stays at the defect, and its periodic images are removed by this study's own solution of Komsa and Pasquarello's model for layered dielectrics. The single points are only of the charges that HSE06 holds. So small a cell can't show a shallow level. A layer's band edges are calculated apart, in the same functional on a k-mesh, and lined up by the potential at its inner atoms. They are the bulk material's, and lack a thin layer's confinement, though a monolayer's are those of the lone sheet. A crystal's have r²SCAN's shift from spin–orbit coupling, which nothing else has, and a glass's lie in the tails of its bands. No energy has vibrations or temperature.", "known_errors": "Against 10 measured activation energies of H₂'s reaction with dangling bonds and of the H's loss, with zero-point terms, HSE06 was 0.35 eV off on average (16% of their size). That missed our marks, but beat predicting no change between like cases. The others' mean misses were: HISS 0.36 eV (17%), r²SCAN 0.39 eV (18%). At the Si and Ge of a channel, its barriers counted from H₂ in the gas were on average 0.33 eV too low (21%), and its energies to free an H atom 0.48 eV too high (18%). Some of the measured barriers count from H₂ dissolved in the oxide, which could move that first error by 0.1 eV (6%) either way. Those are all in Si, SiGe, SiC or SiO₂, and no other material's, passivant's or step's energy was checked. r²SCAN's anharmonic X–H stretches were on average 2.6% from 12 measured ones, some of them on free surfaces. That failed our check, as it did no better between like cases than predicting no change. Against 10 measured levels of dangling bonds at Si and SiC under SiO₂, HSE06 was 0.58 eV off on average (28% of the gap). That failed our check, as it did no better between like cases than predicting no change. On Si its +1/0 levels were on average 0.31 eV too low (28%), and its 0/−1 levels 0.13 eV too high (12%). On SiC those of a C adatom over a second-layer C, which may not be the measured centre, were 2.01 eV too high (62%). Against 46 measured levels of main-group defects in bulk crystals, placed in the middle of such stacks' channels, HSE06 gave a value for 43, and was 0.13 eV off on average (7% of the gap). That missed our marks, but beat predicting no change between like cases. Against 24 measured levels of transition metals placed likewise, HSE06 was 0.18 eV off on average (13% of the gap). That passed our check. Against 9 measured levels in insulators, which are less surely assigned, HSE06 gave a value for 7, and was 0.54 eV off on average (8% of the insulator's calculated gap), mostly too low. That missed our marks, but beat predicting no change between like cases. Against 36 measured valence offsets at insulators, HSE06 was 0.73 eV off on average (36% of their size), mostly too low. That missed our marks, but beat predicting no change between like cases. HSE06's isotropic hyperfine couplings were a median of 22% from 9 measured ones. That missed our marks, but beat predicting no change between like cases. A 4×4 k-mesh moved r²SCAN's formation energies of seven defects by up to 0.03 eV (about 1%) in a stack on Si that is 12 Å wide, and a Si vacancy's by 0.18 eV (about 5%) in one of 11 Å. The search for forms had one round unless the method says two, and it can miss a lower one, above all in a glass. After one round, a harder search put some charge over 0.1 eV lower in r²SCAN in 18 of 70 random defects, by 0.55 eV on average (19% of those formation energies) and up to 1.3. After two, a third round did so in 8 of 50 others, by 0.47 eV on average (23% of those formation energies) and up to 1.0. A state with fewer than two unpaired electrons had our DFT code's light search for lower electronic states, and its standard one lowered none of 180 such states. In 139 defects, VASP's r²SCAN levels on the same structures differed by 0.02 eV on average (0.8% of the first layer's HSE06 gap). In 73 cases drawn at random, a wider search from another seed found a passivated form over 0.1 eV lower in r²SCAN for 21, by up to 3.44 eV (74% of its binding energy). In 69 cases, VASP's r²SCAN binding energy on the same structures differed by 0.03 eV on average (0.5%).", "notes": ["The stack was built round an H atom at this site, so a larger passivant may have less room than one that was there as the insulator grew.", "In each charge the search preferred forms in which the passivant stays as a cap on that atom. One with other bonds can be lower.", "In HSE06's charge −1 the passivant has left the defect's own atoms, and bonds to Si4.", "In HSE06's charge −2 the passivant has left the defect's own atoms, and bonds to Si4.", "Where a charge has rebonded, that goes into its binding and reaction energies too.", "At a level outside the gap of Si₀.₇₅Ge₀.₂₅, one of the two charges would in time give its carrier to those bands. It stays at the defect here, since this thin cell's gap is wider or its own atoms hold it.", "With the passivant: In HSE06's charge −1 and −2 every held start rebonded, so that the defect left the site at which it was made, or spread into the glass. A level to a charge that stayed includes that rearrangement, which needn't be undone when the carrier returns.", "With the passivant: In HSE06's charge −1 and −2 the defect's rebonding has left Ge5 short of a bond, about 5 Å away and 0.5 Å into the Si₀.₇₅Ge₀.₂₅ from interface 2, relaxed Si₀.₇₅Ge₀.₂₅(001) under SiO₂. A carrier on such an atom counts as staying at the defect, but the place given and the model of the images don't follow it there. ", "With the passivant: The defect may have further levels in its own layer's wider gap, since a charge whose orbital lies in the bands of Si₀.₇₅Ge₀.₂₅ can't be kept on it here.", "With the passivant: In charge −1 it lies 0.6 Å into the amorphous SiO₂ from interface 2, relaxed Si₀.₇₅Ge₀.₂₅(001) under SiO₂.", "With the passivant: In charge −2 it lies 0.5 Å into the amorphous SiO₂ from interface 2, relaxed Si₀.₇₅Ge₀.₂₅(001) under SiO₂."], "conventions": "Edges, levels and orbitals count from each functional's own valence edge of Si₀.₇₅Ge₀.₂₅, where that layer comes nearest to the bare defect. A built-in field makes that edge vary with depth, which moves any energy that changes the charge. A binding energy is what it takes to remove the passivant, and a reaction energy is negative where passivation gives energy off. An energy at an edge or at mid-gap has the Fermi level there in Si₀.₇₅Ge₀.₂₅, and each defect in its lowest held charge. Atoms keep their numbers in the clean stack, added ones follow those, and z runs across the layers. Each near atom is at its periodic image nearest the defect, so a bond may cross the cell's edge. An IAO charge is an atom's charge in our DFT code's intrinsic atomic orbitals.", "band_edges_eV": {"HSE06": {"Si₀.₇₅Ge₀.₂₅": {"valence": 0.0, "conduction": 1.01}, "amorphous SiO₂": {"valence": -4.04, "conduction": 3.44}}, "HISS": {"Si₀.₇₅Ge₀.₂₅": {"valence": 0.0, "conduction": 1.27}, "amorphous SiO₂": {"valence": -4.54, "conduction": 4.0}}, "TASK": {"Si₀.₇₅Ge₀.₂₅": {"valence": 0.0, "conduction": 0.94}, "amorphous SiO₂": {"valence": -3.8, "conduction": 4.7}}, "r²SCAN": {"Si₀.₇₅Ge₀.₂₅": {"valence": 0.0, "conduction": 0.67}, "amorphous SiO₂": {"valence": -3.42, "conduction": 2.95}}, "G₀W₀ from HSE06, in the bulk crystal, on HSE06's scale, with no like correction to the defect's levels": {"known_error": "G₀W₀'s edges aren't shown to be better than the hybrids'. It has no vertex terms or vibrations, its gap of Si is 1.41 eV, or 26% over the 1.12 measured at room temperature, and a start from r²SCAN made seven crystals' gaps 6 to 15% narrower.", "Si₀.₇₅Ge₀.₂₅": {"valence": -0.55, "conduction": 0.72}}}, "binding_energy_eV": {"against a free OH radical": {"with both in charge 0": {"HSE06": 3.63, "HISS": 3.71, "r²SCAN": 3.75}, "with both in charge −1": {"HSE06": 2.16, "HISS": 2.28, "r²SCAN": 2.42}, "at the valence edge": {"HSE06": 3.63, "HISS": 3.71, "r²SCAN": 3.75}, "at mid-gap": {"HSE06": 3.45, "HISS": 3.7, "r²SCAN": 3.48}, "at the conduction edge": {"HSE06": 2.94, "HISS": 3.07, "r²SCAN": 3.15}}}, "reaction_energy_at_mid-gap_eV": {"exchanging atoms with O₂ molecules and H₂ molecules": {"HSE06": -3.06, "HISS": -3.48, "r²SCAN": -3.03}, "from H₂O, giving off 1/2 H₂": {"HSE06": -0.44, "HISS": -0.72, "r²SCAN": -0.55}}, "effect on the gap of Si₀.₇₅Ge₀.₂₅": {"bare, it has a deep level in the gap; with the passivant, it is neutral across the gap": ["HSE06", "HISS", "TASK", "r²SCAN"]}, "lowest_held_charges_as_the_Fermi_level_rises_through_that_gap": {"bare": {"HSE06": ["0", "−1"], "HISS": ["0", "−1"], "TASK": ["0", "−1"], "r²SCAN": ["0", "−1"]}, "passivated": {"HSE06": ["0"], "HISS": ["0"], "TASK": ["0"], "r²SCAN": ["0"]}}, "charge_transition_levels_eV": {"bare": {"+1/0": {"HSE06": -0.33, "HISS": -0.21, "TASK": -0.87, "r²SCAN": -0.61}, "0/−1": {"HSE06": 0.32, "HISS": 0.63, "TASK": 0.09, "r²SCAN": 0.06}}, "passivated": {"0/−1, which are never the lowest together in HSE06": {"HSE06": 1.79, "HISS": 2.05, "TASK": 1.76, "r²SCAN": 1.4}, "0/−2": {"HSE06": 1.38, "HISS": 1.68, "TASK": 1.24, "r²SCAN": 1.04}, "−1/−2, which are never the lowest together in HSE06": {"HSE06": 0.98, "HISS": 1.31, "TASK": 0.72, "r²SCAN": 0.68}}}, "agreement_of_the_functionals": {"spread_of_the_binding_energy_at_mid-gap": "0.25 eV, or 7% of HSE06's binding energy", "all_give_the_reaction_with_the_elements_one_sign": true}, "bare_at_mid-gap_in_HSE06": [{"charge": "−1", "net_spin_moment_mu_B": 0, "atoms": [{"atom": "Ge3", "bonds_angstrom": {"Si108": 2.38, "Si12": 2.452, "Si11": 2.483}, "bond_angles_degrees": [87.2, 98.2, 98.4], "iao_charge": -0.33, "iao_charge_in_the_clean_stack": -0.04}], "largest_move_of_a_host_atom_angstrom": {"within 5 Å": 0.43, "beyond": 0.13}, "localised_orbitals": [{"eV": -0.13, "spin": "both", "filling": 1.0, "share_on_the_near_atoms": 0.65, "largest_shares": {"Ge3": 0.37, "Si12": 0.08, "Si11": 0.06}}], "included_correction_for_periodic_images_eV": 0.05}], "passivated_in_HSE06": [{"charge": "0", "net_spin_moment_mu_B": 0, "atoms": [{"atom": "O213", "bonds_angstrom": {"H214": 0.96, "Ge3": 1.781}, "bond_angles_degrees": [109.6], "iao_charge": -0.79}, {"atom": "H214", "bonds_angstrom": {"O213": 0.96}, "iao_charge": 0.38}, {"atom": "Ge3", "bonds_angstrom": {"O213": 1.781, "Si108": 2.319, "Si12": 2.387, "Si11": 2.443}, "bond_angles_degrees": [99.5, 102.5, 109.9, 112.1, 116.5, 116.6], "iao_charge": 0.38, "iao_charge_in_the_clean_stack": -0.04}], "new_bonds_angstrom": {"Ge3–O213": 1.78, "O213–H214": 0.96}, "largest_move_of_a_host_atom_angstrom": {"within 5 Å": 0.22, "beyond": 0.09}, "included_correction_for_periodic_images_eV": 0.0, "near_atoms_angstrom": {"O213": [0.53, 0.2, 0.04], "H214": [0.23, 0.63, -0.76], "Ge3": [-0.76, -0.82, 0.71], "O200": [-1.87, 1.3, -1.64], "Si108": [-2.25, -1.74, -0.81], "Si11": [-2.32, 0.45, 2.09], "Si12": [0.45, -2.37, 2.07], "O110": [1.17, 2.95, 0.55], "O177": [0.41, 1.57, -2.82], "O111": [3.07, 1.18, 0.59], "Si122": [-1.08, 2.16, -2.76], "Si4": [2.62, 2.57, -0.08], "O172": [-3.43, -0.71, -1.25], "O211": [-1.88, -2.59, -2.13], "Si15": [3.37, 0.22, 1.87], "Si10": [0.35, 3.36, 1.94], "Si20": [1.78, -0.91, 3.37], "O191": [2.58, 2.42, -1.72], "O163": [-2.85, -2.77, 0.28], "Si118": [1.99, 1.79, -3.11], "O210": [2.71, 0.38, -3.48]}}, {"charge": "−1", "net_spin_moment_mu_B": 1, "atoms": [{"atom": "O213", "bonds_angstrom": {"H214": 0.959, "Si4": 1.651}, "bond_angles_degrees": [117.0], "iao_charge": -0.82}, {"atom": "H214", "bonds_angstrom": {"O213": 0.959}, "iao_charge": 0.39}, {"atom": "Ge3", "bonds_angstrom": {"Si108": 2.348, "Si12": 2.379, "Si11": 2.405}, "bond_angles_degrees": [98.6, 111.7, 114.1], "iao_charge": -0.09, "iao_charge_in_the_clean_stack": -0.04}, {"atom": "Si4", "bonds_angstrom": {"O111": 1.596, "O110": 1.612, "O213": 1.651, "O191": 1.653}, "bond_angles_degrees": [102.9, 103.1, 108.2, 109.7, 115.1, 116.8], "iao_charge": 1.79, "iao_charge_in_the_clean_stack": 1.48}, {"atom": "Ge5", "bonds_angstrom": {"H112": 1.554, "Si14": 2.42, "Si13": 2.424}, "bond_angles_degrees": [96.4, 97.6, 105.2], "iao_charge": -0.23, "iao_charge_in_the_clean_stack": -0.07}], "new_bonds_angstrom": {"Si4–O213": 1.65, "O213–H214": 0.96}, "broken_bonds_angstrom": {"Si4–Ge5": 3.42}, "largest_move_of_a_host_atom_angstrom": {"within 5 Å": 1.16, "beyond": 0.3}, "hirshfeld_spins": {"Ge3": 0.48, "Si11": 0.07}, "hyperfine_couplings_MHz": [{"atom": "Ge3", "isotope": "Ge-73", "isotropic": -217.8, "principal_values": [-269.8, -192.4, -191.3]}, {"atom": "O213", "isotope": "O-17", "isotropic": -77.3, "principal_values": [-98.6, -66.7, -66.6]}, {"atom": "Si24", "isotope": "Si-29", "isotropic": -51.8, "principal_values": [-61.9, -47.4, -46.1]}, {"atom": "Si11", "isotope": "Si-29", "isotropic": -41.0, "principal_values": [-50.2, -38.1, -34.6]}], "localised_orbitals": [{"eV": 0.21, "spin": "up", "filling": 1.0, "share_on_the_near_atoms": 0.47, "largest_shares": {"Ge3": 0.23, "Ge5": 0.16, "Si11": 0.05, "O213": 0.04}}, {"eV": 0.31, "spin": "up", "filling": 1.0, "share_on_the_near_atoms": 0.36, "largest_shares": {"Ge5": 0.22, "Ge3": 0.17, "Si13": 0.05, "H112": 0.04}}], "included_correction_for_periodic_images_eV": -0.01}, {"charge": "−2", "net_spin_moment_mu_B": 0, "atoms": [{"atom": "O213", "bonds_angstrom": {"H214": 0.98, "Si4": 1.626}, "bond_angles_degrees": [114.1], "iao_charge": -0.86}, {"atom": "H214", "bonds_angstrom": {"O213": 0.98}, "iao_charge": 0.33}, {"atom": "Ge3", "bonds_angstrom": {"Si108": 2.347, "Si12": 2.38, "Si11": 2.396}, "bond_angles_degrees": [93.8, 105.2, 109.2], "iao_charge": -0.44, "iao_charge_in_the_clean_stack": -0.04}, {"atom": "Si4", "bonds_angstrom": {"O111": 1.614, "O213": 1.626, "O110": 1.627, "O191": 1.668}, "bond_angles_degrees": [93.3, 104.9, 107.1, 114.0, 115.8, 121.3], "iao_charge": 1.77, "iao_charge_in_the_clean_stack": 1.48}, {"atom": "Ge5", "bonds_angstrom": {"H112": 1.552, "Si14": 2.422, "Si13": 2.423}, "bond_angles_degrees": [97.0, 97.5, 106.3], "iao_charge": -0.22, "iao_charge_in_the_clean_stack": -0.07}], "new_bonds_angstrom": {"Si4–O213": 1.63, "O213–H214": 0.98}, "broken_bonds_angstrom": {"Si4–Ge5": 3.3}, "largest_move_of_a_host_atom_angstrom": {"within 5 Å": 0.99, "beyond": 0.36}, "localised_orbitals": [{"eV": 0.4, "spin": "both", "filling": 1.0, "share_on_the_near_atoms": 0.72, "largest_shares": {"Ge3": 0.32, "H214": 0.11, "Si12": 0.07}}], "included_correction_for_periodic_images_eV": 0.18}], "hydrogen's_vibrations_in_r²SCAN": {"charge": "0", "stretches_with_only_that_bond's_atoms_moving_per_cm": [{"bond": "O213–H214", "length_angstrom": 0.964, "with_H": {"harmonic": 3783, "anharmonic_fundamental": 3611}, "with_D": {"harmonic": 2754, "anharmonic_fundamental": 2662}}]}, "higher_forms_with_the_passivant": {"charge 0": {"r²SCAN": [{"eV_higher": 0.77, "net_spin_moment_mu_B": 0, "new_bonds_angstrom": {"Ge3–O213": 2.05, "Si4–O213": 1.73, "O213–H214": 0.99}, "broken_bonds_angstrom": {"Si4–Ge5": 3.54}}]}}, "run_times": ["r²SCAN relaxation in our DFT code, 7 runs (211 to 212 atoms): 55 to 850 s each on 16 vCPUs (AMD EPYC, Intel Xeon).", "search of the defect's forms with the learned potential PET-MAD, 3 runs (211 to 213 atoms): 139 to 614 s each on 16 vCPUs (AMD EPYC).", "r²SCAN single point with a search for lower states in our DFT code, 4 runs (211 to 212 atoms): 92 to 369 s each on 16 vCPUs (AMD EPYC, AMD EPYC 9755, Intel Xeon).", "r²SCAN rough single points on the proposed forms in our DFT code, 2 runs (211 to 213 atoms): 51 to 76 s each on 16 vCPUs (Intel Xeon, Intel Xeon 6975P-C).", "HSE06 relaxation in our DFT code, 4 runs (211 to 212 atoms): 227 to 1,265 s each on 16 vCPUs (AMD EPYC, Intel Xeon).", "HSE06 single point with a search for lower states in our DFT code (212 atoms): 30 s on one H200.", "HSE06 single point with a search for lower states in our DFT code, 3 runs (211 atoms): 533 to 1,572 s each on 32 vCPUs (AMD EPYC, Intel Xeon).", "HISS single point with a search for lower states in our DFT code, 6 runs (211 to 213 atoms): 44 to 74 s each on one H100.", "HISS single point with a search for lower states in our DFT code (212 atoms): 56 s on one H200.", "TASK single point with a search for lower states in our DFT code, 6 runs (211 to 213 atoms): 11 to 17 s each on one H100.", "TASK single point with a search for lower states in our DFT code (212 atoms): 88 s on 16 vCPUs (AMD EPYC).", "r²SCAN relaxation in our DFT code, 16 runs (212 to 213 atoms): 13 to 28 s each on one H100.", "relaxations with a learned potential, and not DFT, 6 runs (213 atoms): 4 to 13 s each on one shared H100.", "r²SCAN single point with a search for lower states in our DFT code, 3 runs (213 atoms): 11 to 15 s each on one H100.", "HSE06 relaxation in our DFT code, 3 runs (213 atoms): 15 to 30 s each on one H100.", "HSE06 single point with a search for lower states in our DFT code, 3 runs (213 atoms): 30 to 37 s each on one H100.", "r²SCAN displacements of hydrogen in our DFT code (213 atoms): 325 s on 16 vCPUs (AMD EPYC 9755)."]}